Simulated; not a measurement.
{"formula": "LaVO4", "space_group": "P2_1/c", "property": "point defect", "of": {"defect": "Cl on O's site", "site": ["O", "4e", 0.3424, 0.6054, 0.0181]}, "method": {"name": "HSE06 supercell at one k-point, with the atoms held where r²SCAN left them after a search in PBEsol, and corrected for its size", "program": "VASP 6.6.1, with our DFT code for the band gap and the permittivities, and pydefect 0.10.1 for the correction", "known_error": "Twenty donors' levels were 0.13 eV from measured ones on average, but the eight deeper than 0.1 eV were 0.3 off and the worst 1.2."}, "notes": ["Only the nearest neighbours are listed, so longer bonds may be left out.", "In such a compound of V, HSE06's gap may be too wide as well as too narrow, and the levels' depths err with it.", "The remaining notes are on the crystal's structure and ground state.", "A real form can lie above another if it is made at high pressure or temperature. DFT can also misrank two forms, as r²SCAN puts rutile above anatase, and hcp Co above bcc.", "In our tests on thirteen oxides of pentavalent V, the gap in r²SCAN was from 13% narrower than the measured one to 30% wider, and more often wider."], "caution": "Some of these results are doubtful; see the notes after them.", "structure": {"cell": {"a": 6.724, "b": 7.29, "c": 8.4, "beta": 125.73}, "sites": [["La", "4e", 0.1756, 0.1564, 0.2781], ["V", "4e", 0.3138, 0.6649, 0.1988], ["O", "4e", 0.1116, 0.6562, 0.6141], ["O", "4e", 0.1814, 0.0016, 0.7541], ["O", "4e", 0.3424, 0.6054, 0.0181], ["O", "4e", 0.391, 0.2202, 0.1183]], "relaxed_in": "r²SCAN", "starting_structure": "a measured one from the Crystallography Open Database"}, "values": {"host_band_gap_eV": 5.15, "stable_charges": [1, 0], "transition_levels": [{"charges": "+1/0", "above_valence_band_eV": 3.06, "below_conduction_band_eV": 2.09}]}, "ground_state": {"method": "r²SCAN", "program": "our DFT code", "energy_above_hull_meV_per_atom": 10, "magnetic_order": "none"}, "notes_on_the_results": {"notes": ["Charges from +1 to −1 were calculated, in a supercell of 72 atoms whose images lie 9.9 Å apart. There, at one mean-value k-point, away from Γ, VASP relaxed eleven defect structures with PBEsol, and then, with r²SCAN, the best at each charge that the defect held. A relaxation stops, often at its first step in the second functional, once it is predicted to gain under 4 meV more in the first or 8 meV in the second, and that gain is counted. One that runs out of steps may have up to 50 meV left. The size correction (after Kumagai and Oba) uses a static permittivity of 13.4 to 18.7 by axis. Of three sites it is on the one that is lowest at a charge of +1, by 0.13 and 0.32 eV in PBEsol. Its other charges were started only there, and on another site its levels may differ. Of the four sites that O has, only three were calculated.", "VASP then ran HSE06 on two of the defect's structures and on the perfect cell, with the atoms held. Those are the states that were stable in r²SCAN or might become so, and the hybrid hasn't tested any other charge. The valence-band top is the perfect cell's highest level, moved by r²SCAN's step from its k-point to the true top, and the gap of 5.2 eV is HSE06's by our DFT code.", "As the Fermi level rises through the gap, the defect's charge goes from +1 to 0. (+1/0) lies 3.06 eV above the valence-band top and 2.09 eV below the conduction-band bottom. No negative state was found to be stable in the gap.", "Counting from the valence-band top, the study from r²SCAN's energies, in the same gap, has (+1/0) at 3.38 eV.", "At a charge of +1, it has 2 V at 2.43 to 3.03 Å, 3 O at 2.74 to 2.85 Å and 3 La at 2.84 to 3.11 Å, where O had 2 V at 1.69 to 3.07 Å, 2 La at 2.51 to 2.66 Å and 3 O at 2.62 to 2.81 Å, and lies 0.3 Å off the site, and one V atom has moved 0.9 Å away from the defect's site. At a charge of 0, with one unpaired electron and 91% of the atoms' spin on one V, it has 2 V at 2.38 to 3.03 Å, 3 O at 2.80 to 2.85 Å and 3 La at 2.84 to 3.10 Å, where O had 2 V at 1.69 to 3.07 Å, 2 La at 2.51 to 2.66 Å and 3 O at 2.62 to 2.81 Å, and one V atom has moved 0.8 Å away from the defect's site.", "At a charge of −1 the extra electrons spread widely from each of the search's usual starting structures that settled in PBEsol, whose conduction band lies too low. So three distorted starting structures were relaxed again at a k-point where that band lies 0.08 eV higher. None gave a settled structure with those electrons localised in the gap. A DX centre isn't ruled out.", "The remaining notes are on the crystal's structure and ground state.", "The crystal lies 10 meV per atom above another structure of this formula, one from the Materials Project in space group I4_1/amd."]}, "run_times": {"this_property": ["Our DFT code, r²SCAN single point (24 atoms, 36 k-points): 26 s on 4 vCPUs (Intel Xeon).", "Our DFT code, HSE06 single point with band energies (24 atoms, 20 k-points, bands at 3 k-points): 2.5 min on 16 vCPUs (AMD EPYC).", "Our DFT code, r²SCAN single point with band energies (24 atoms, 60 k-points, bands at 4 k-points): 11 s on 16 vCPUs (AMD EPYC).", "Our DFT code, r²SCAN DFPT Γ-point phonons, permittivity and Born charges with their ground state (24 atoms, 36 k-points, further k-points of its own for the field's response): 1.7 min on 16 vCPUs (AMD EPYC).", "pydefect, finite-size charge corrections, 11 runs: 2 to 4 s each on 4 vCPUs, summing to 28 s.", "Its runs, timed or not, include those on the perfect crystal, and the semilocal search for the defect's structures."]}}